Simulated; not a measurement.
{"formula": "La2Ir4PdGe3", "space_group": "P-4m2", "property": "optical response and colour of a metal", "method": {"name": "r²SCAN", "program": "dft", "known_error": "In our tests on 21 metals, its reflectance near 633 nm missed the measured one by 4 percentage points in the median, but by 19 to 28 in copper, TiN and AuAl₂, and in an earlier test by 38 in VN."}, "notes": ["The spectrum is that of independent particles, without local fields or spin–orbit coupling. The free electrons' damping isn't calculated, but taken as 0.1 eV. The transitions between bands are smeared by 0.1 eV, and their lifetimes, which would smooth peaks and dips, are left out.", "A reflectance is a flat surface's at normal incidence, and the colour is that of its mirror reflection in daylight. They and ε are means over polarisations. The film is free-standing and has that mean ε, and the sunlight is AM1.5G. The sphere is far smaller than the wavelength, and a value for a range is a mean over photon energy.", "r²SCAN misplaces the f levels of La, so the transitions from or to them are unreliable.", "The lowest plasmon is taken as the first energy at which ε₁ rises through zero with an ε₂ under 2, or under 5 if that zero is sharp. The strongest peak of energy loss can lie far higher. Over 8 eV ε₁ often grazes zero, so the plasmon can be many eV wide, and another zero could have counted. Its energy hasn't been tested against measurement."], "structure": {"cell": {"a": 4.211, "c": 10.601}, "sites": [["La", "2g", 0, 0.5, 0.2542], ["Ir", "1a", 0, 0, 0], ["Ir", "1b", 0.5, 0.5, 0], ["Ir", "2g", 0, 0.5, 0.6456], ["Pd", "1c", 0.5, 0.5, 0.5], ["Ge", "1d", 0, 0, 0.5], ["Ge", "2g", 0, 0.5, 0.8754]], "relaxed_in": "r²SCAN", "starting_structure": "a calculated one from the Alexandria database"}, "values": {"unscreened_plasma_energy_of_free_electrons_eV": 2.81, "least_unscreened_plasma_energy_over_polarisations_eV": 1.59, "polarisation_of_plasmon_and_onset": "across c", "lowest_plasmon_eV": 14.74, "interband_onset_eV": null, "reflectance_percent": {"450 nm": 47, "550 nm": 52, "633 nm": 52, "650 nm": 54}, "permittivity_at_633_nm": {"ε1": 0.11, "ε2": 19}, "interband_ε2": {"0.5 eV": 81, "0.75 eV": 32, "1 eV": 29, "1.25 eV": 30, "1.5 eV": 30, "2 eV": 18, "3 eV": 13, "5 eV": 8.0}, "colour_CIELAB": {"L*": 77, "a*": 0, "b*": 4, "C*": 4}, "sunlight_absorbed_by_an_opaque_piece_percent": 45, "daylight_through_a_10_nm_film_percent": 25, "width_of_hyperbolic_range_eV": 0.0, "absorption_of_a_small_sphere_in_water_um2_per_um3": {"400 to 700 nm": 15, "700 to 1350 nm": 4.4}, "mean_interband_ε2_from_800_to_2500_nm": 37}, "ground_state": {"method": "r²SCAN", "program": "dft", "energy_above_hull_meV_per_atom": 54, "magnetic_order": "none"}, "notes_on_the_results": {"notes": ["The free electrons' plasma energy is 2.81 eV (3.2 across c and 1.6 along c). The plasmon is given for light polarised across c, where the crystal conducts best. That polarisation's ε₁ first rises through zero at 0.40 eV, but with an ε₂ of 71 that is too damped to count as a plasmon. The lowest zero that is sharp, or has little loss, is the plasmon at 14.74 eV.", "Up to 8 eV, the mean ε₂ of the transitions between bands has a local peak of 82 at 0.5 eV. For light polarised across c, the ε₂ of the transitions between bands is already over 1 at 0.3 eV, the lowest energy that is looked at, so no onset is given. A clear window, in which it stays under 1 just above the plasmon, is looked for only where the plasmon lies under 5 eV.", "At 633 nm, by axis, ε is 0.43 + 19i across c and −0.54 + 18i along c.", "The absorption of a small sphere of it in water has no strong, clear peak between 0.5 and 5 eV, but rises to 54 μm² per μm³ by 5 eV. The sphere's plasmon needs ε₁ near −3.5 and a small ε₂.", "From 4.05 eV to 4.88 eV, ε₁ is negative for one polarisation and positive for another, and that is the widest of several such stretches. But to count as hyperbolic it has to be larger in size than ε₂ in both, and no such range is 0.05 eV wide. Within that stretch it comes nearest at 4.60 eV, where ε is −0.49 + 9.3i across c and 0.56 + 9.9i along c."]}, "run_times": {"this_property": ["r²SCAN single point with independent-particle optics (10 atoms, 300 k-points, 75-point k-mesh for the optics, 182 bands, k·p interpolation between the k-points): 2.2 min on 4 vCPUs (AMD EPYC)."]}}